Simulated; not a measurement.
{"formula": "Li3SnV4O12", "space_group": "P1", "property": "magnetic ground state among collinear orders", "method": {"name": "r²SCAN+U (U = 1 eV on V)", "program": "dft", "known_error": "On oxides and halides with a U in our tests, it told rightly whether a magnet has a net moment or is an antiferromagnet in 158 of 184, missed measured ordered moments by 0.3 μB on average, and gave an order to 10 of 11 that really have none. Its competing phases and elements may have used any of our builds. Put on one zero, their energies agreed within 0.13 meV per atom in nine of ten, but about one magnetic run in fifty ended in another state."}, "notes": ["The moments are spins alone, and a site's is that within a sphere whose radius is about 0.4 of its atom's shortest bond.", "A label such as V1 counts that element's sites, in the structure's order.", "The values with spin–orbit coupling rest on a further run, with no atom moved and the spins started along c. All the others leave it out.", "A U can give moments to a compound with one d electron that really has none, as it does the metal SrVO₃, and VO₂, whose ions really pair."], "caution": "Some of these results are doubtful; see the notes after them.", "structure": {"cell": {"a": 5.059, "b": 5.401, "c": 7.284, "alpha": 84.9, "beta": 89.52, "gamma": 89.54}, "sites": [["Li", "1a", 0, 0, 0], ["Li", "1a", 0.0041, 0.0019, 0.4993], ["Li", "1a", 0.4875, 0.4782, 0.4984], ["Sn", "1a", 0.4983, 0.4848, 0.9986], ["V", "1a", 0.0115, 0.576, 0.7713], ["V", "1a", 0.4732, 0.0351, 0.3023], ["V", "1a", 0.5201, 0.0648, 0.7801], ["V", "1a", 0.9785, 0.5527, 0.2981], ["O", "1a", 0.1126, 0.6086, 0.5467], ["O", "1a", 0.1874, 0.9068, 0.2444], ["O", "1a", 0.2013, 0.2911, 0.866], ["O", "1a", 0.3009, 0.7799, 0.8702], ["O", "1a", 0.3209, 0.4146, 0.2443], ["O", "1a", 0.381, 0.0987, 0.5359], ["O", "1a", 0.6135, 0.1117, 0.0585], ["O", "1a", 0.677, 0.4081, 0.7468], ["O", "1a", 0.6817, 0.7888, 0.3568], ["O", "1a", 0.8024, 0.9088, 0.7379], ["O", "1a", 0.8166, 0.2927, 0.364], ["O", "1a", 0.8655, 0.6105, 0.0452]], "relaxed_in": "r²SCAN+U (U = 1 eV on V)", "starting_structure": "a calculated one from the Alexandria database"}, "values": {"magnetic_order": "ferromagnetic", "kind_of_order_is_decided_in_this_method": true, "net_moment_μB_per_formula_unit": 3.0, "magnetisation_T": 0.18, "site_moments_μB": {"V1": 0.76, "V2": 0.07, "V3": 0.75, "V4": 0.69, "O1": -0.08, "O10": -0.08, "O11": -0.08}, "with_spin_orbit": {"sizes_of_spin_moments_μB": {"V": {"from": 0.07, "to": 0.76}}, "net_spin_moment_μB_per_formula_unit": 3.0}, "without_it_on_the_same_k_points": {"sizes_of_spin_moments_μB": {"V": {"from": 0.07, "to": 0.76}}, "net_spin_moment_μB_per_formula_unit": 3.0}, "list_of_orders": [{"order": "parallel spins", "energy_meV_per_magnetic_atom": 0}, {"order": "spins opposed in none of the V1–V3 pairs at 3.62 Å, none at 3.71 Å, none at 3.73 Å and all of the V1–V4 pairs at 3.83 Å", "energy_meV_per_magnetic_atom": 1.8}, {"order": "spins opposed in none of the V1–V3 pairs at 3.62 Å, all at 3.71 Å, none at 3.73 Å and none of the V1–V4 pairs at 3.83 Å", "energy_meV_per_magnetic_atom": 4.4}, {"order": "spins opposed in all of the V1–V3 pairs at 3.62 Å, none at 3.71 Å, all at 3.73 Å and none of the V1–V4 pairs at 3.83 Å", "energy_meV_per_magnetic_atom": 9.9}]}, "ground_state": {"method": "r²SCAN+U", "program": "dft", "energy_above_hull_meV_per_atom": 67}, "notes_on_the_results": {"notes": ["By their coarse meshes of k-points, the list's energies can be several meV off.", "The pairs that O bridges at over 140° are V–O–V at 3.62 Å (147°) and 3.73 Å (140°).", "This is the lowest state found from 33 collinear starts. The list's distances and energies, per magnetic atom, are from rougher runs with fewer k-points, on the structure relaxed from parallel spins. With the full k-points, and relaxed only where that promised a gain, the best other state lies 1.8 meV per magnetic atom higher. The list leaves out further states, from +4.6 up. The atoms that count as magnetic here are 3/4 of the V.", "The electrons with a U may settle in several states, and this is the lowest that a search found in this cell."]}}